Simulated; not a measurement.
{"formula": "Fe3Pt3Cu2", "space_group": "Immm", "property": "magnetocrystalline anisotropy and orbital moments", "method": {"name": "r²SCAN with spin–orbit coupling, in the projected form, by second variation, summed by tetrahedra", "program": "dft", "known_error": "On 20 ferromagnetic metals in our tests, given their measured structures and orders, it had the measured easy direction for 16 and the anisotropy constant within a factor of two for 10, but another order can reverse its sign. r²SCAN has no unique form for spins that can tilt. On 60 random magnets with small cells, in the DFT code but with smearing, older PAW data and coarser k-meshes, the spin–orbit part in its multicollinear form, which we trust less, differed from the projected form's by a median of 21%, and had the other sign for 6. In the projected form, second variation came within 10% of self-consistent runs for 56 of the 58 of those that had both."}, "notes": ["The anisotropy field is 2K/M, the magnetic hardness is √(K/μ₀M²), and the bound on the energy product is for a coercivity as large as that field.", "With so heavy an element, second variation can be a third off a self-consistent result.", "The anisotropy is for 0 K, and includes the dipolar energy. We haven't tested the orbital moments against measurements.", "An element's sites are numbered as they come in the structure.", "The remaining notes are on the crystal's structure and ground state.", "r²SCAN puts the magnetic metals Cr, Fe and Co too low in energy beside many of their compounds, so one that has been made can seem unstable, most of all where that element is among its competing phases.", "r²SCAN can give a metal moments that are too large, or that the real one lacks, and can choose the wrong order."], "structure": {"cell": {"a": 3.708, "b": 3.793, "c": 15.189}, "sites": [["Fe", "2a", 0, 0, 0], ["Fe", "4j", 0.5, 0, 0.3713], ["Pt", "2c", 0.5, 0.5, 0], ["Pt", "4j", 0.5, 0, 0.1288], ["Cu", "4i", 0, 0, 0.2506]], "relaxed_in": "r²SCAN", "starting_structure": "a calculated one from the Alexandria database"}, "values": {"anisotropy_constant_MJ_per_m3": 8.22, "anisotropy_energy_meV_per_magnetic_atom": 1.8, "easy_axis": "a", "hard_axis": "b", "direction_is_clear_of_the_k_point_error": true, "anisotropy_field_T": 18, "magnetic_hardness_parameter": 2.85, "bound_on_the_energy_product_kJ_per_m3": 253, "spin_magnetisation_T": 1.13, "orbital_moments_μB": {"spins along a": {"Fe1": 0.052, "Fe2": 0.066, "Pt1": 0.065, "Pt2": 0.069}, "spins along c": {"Fe1": 0.04, "Fe2": 0.076, "Pt1": 0.077, "Pt2": 0.078}}}, "ground_state": {"method": "r²SCAN", "program": "dft", "energy_above_hull_meV_per_atom": 51, "magnetic_order": "ferromagnetic"}, "notes_on_the_results": {"notes": ["Spin–orbit coupling is added to the collinear state by second variation. In r²SCAN the spin moments within atomic spheres are Fe1 3.17, Fe2 3.28, Pt1 0.38, Pt2 0.31, Cu 0.03 μB. The magnetic atoms are taken to be those of Fe1 and Fe2.", "The easiest direction is a. Spins along c cost 1.83 meV per magnetic atom more, and along b, the hardest, 1.99. The barrier between the first two is K = 8.22 MJ/m³, to within about 0.32 from the k-points and how they are summed.", "In meV per magnetic atom, the energy along c less that along a is made of +1.87 from spin–orbit coupling in second variation with smearing, −0.03 from removing the smearing and −0.01 from the dipolar fields between the atoms (without a sample's shape). Half the change in each element's spin–orbit energy is Fe −0.37, Pt +2.04, Cu +0.05. That splits what two elements cause together equally between them, and would add up to the first part if second order were exact.", "Orbital moments are means over a site's atoms, projected on orthogonalised (Löwdin) atomic orbitals, in second variation, and positive where parallel to the atom's spin.", "The dipolar part is summed over the spin density of the run without spin–orbit coupling. It leaves out each atom's field on itself, taking an atom to be all the points that lie nearest to it.", "In its projected form, r²SCAN sees the spin density only along the direction that is being tested, so a tilt of the spins away from that direction has no exchange field.", "The finest k-mesh has 3,840 points. The directions' energies are summed on it by tetrahedra, which have no smearing but converge more slowly with the k-mesh. The density, the spin and orbital moments and the elements' shares have a Gaussian smearing of 0.1 eV. The PAW data and the cutoff, of 627 eV, are the defaults of the DFT code."]}, "run_times": {"this_property": ["r²SCAN single point (8 atoms, 480 k-points, spin-polarised): 32 s on 4 vCPUs (Intel Xeon).", "NumPy and SciPy, dipolar sum over the spin density: 3 s on 4 vCPUs (Intel Xeon).", "r²SCAN single point with force-theorem magnetic anisotropy, continued from the converged state (8 atoms, 480 k-points, 3,840-point k-mesh for the non-self-consistent bands, spin-polarised): 5.4 min on 4 vCPUs (Intel Xeon).", "Together these used 24 vCPU-minutes."]}}